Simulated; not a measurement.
{"formula": "Lu3Ni5O12", "space_group": "Ia-3d", "property": "relaxed structure and formation energy", "method": {"name": "r²SCAN+U (U = 2.4 eV on Ni)", "program": "dft", "known_error": "On oxides and halides with a U in our tests, it missed measured formation enthalpies by 0.03 eV per atom and volumes by 1% on average. Its competing phases and elements may have used any of our builds. Put on one zero, their energies agreed within 0.13 meV per atom in nine of ten, but about one magnetic run in fifty ended in another state."}, "notes": ["A learned potential took the relaxation's first steps, and DFT finished it. No distortion of lower symmetry was looked for, except any that an order of spins or orbitals brings, so the crystal may be unstable against one.", "The hull is built from a list of measured and predicted phases of these elements, in the same method. Most of those were relaxed by a learned potential and then loosely by DFT, which in a few left the potential's cell as it was.", "The energies of the metals with a U, and of O₂, F₂ and Cl₂, each have a shift that is fitted to measured formation enthalpies.", "A label such as Ni1 counts that element's sites, in the structure's order.", "The formation energy is relative to hcp Lu (ferromagnetic in r²SCAN, unlike the real metal; the moments lower that metal by about 25 meV per Lu atom), Ni's fitted energy and O₂'s fitted energy.", "Our list of phases has no other structure of this formula, so none was compared.", "In our tests on oxides of divalent Mn or Ni, the gap in r²SCAN with a U was mostly too narrow, by up to 1.8 eV.", "r²SCAN+U can choose the wrong magnetic order, or give one to a crystal that really has none."], "caution": "Some of these results are doubtful; see the notes after them.", "structure": {"cell": {"a": 12.072}, "sites": [["Lu", "24c", 0.125, 0, 0.25], ["Ni", "16a", 0, 0, 0], ["Ni", "24d", 0.375, 0, 0.25], ["O", "96h", 0.0256, 0.0568, 0.6497]], "relaxed_in": "r²SCAN+U (U = 2.4 eV on Ni)", "before_relaxation": {"source": "a calculated one from the Alexandria database", "space_group": "Ia-3d", "cell": {"a": 12.168}, "sites": [["Lu", "24c", 0.125, 0, 0.25], ["Ni", "16a", 0, 0, 0], ["Ni", "24d", 0.375, 0, 0.25], ["O", "96h", 0.025, 0.0591, 0.652]]}}, "values": {"formation_energy_eV_per_atom": -1.994, "energy_above_hull_meV_per_atom": 116, "band_gap_eV": 0.56, "gap_is_direct": false, "least_direct_gap_eV": 0.62, "density_g_per_cm3": 7.63, "volume_Å3_per_atom": 11.0, "magnetic_order": "antiferromagnetic", "kind_of_order_is_decided_in_this_method": false, "net_moment_μB_per_formula_unit": 0.0, "dimensions_of_bonding": 3, "is_polar": false, "nearest_neighbours_Å": {"Ni–O": 1.84, "Lu–O": 2.29}, "neighbours": {"Lu": "8 O (4 at 2.29 and 4 at 2.37 Å)", "Ni1": "6 O at 1.96 Å [NiO₆ octahedron, angles 83 to 97°]", "Ni2": "4 O at 1.84 Å [NiO₄ tetrahedron, angles 98 to 115°]", "O": "2 Ni at 1.84 and 1.96 Å (125° apart) and 2 Lu at 2.29 and 2.37 Å"}, "shortest_distances_of_other_pairs_Å": {"Lu–Ni": 3.02, "Ni–Ni": 3.37, "Lu–Lu": 3.7}, "lowest_mixture_of_other_formulas": [{"formula": "LuNiO3", "space_group": "P2_1/c", "share_of_atoms": 0.75, "formation_energy_eV_per_atom": -2.481, "structure_is_from": "the Materials Project"}, {"formula": "Ni7O8", "space_group": "Fm-3m", "share_of_atoms": 0.214, "formation_energy_eV_per_atom": -1.166, "structure_is_from": "our own calculations"}, {"formula": "O2", "share_of_atoms": 0.036}], "energy_above_that_mixture_meV_per_atom": 116}, "notes_on_the_results": {"notes": ["Through its 8 O, Lu shares edges with 4 Lu and 6 Ni, and corners with 4 Ni. Through its 6 O, Ni1 shares edges with 6 Lu, and corners with 6 Ni (Ni–O–Ni 125°). Through its 4 O, Ni2 shares edges with 2 Lu, and corners with 4 Lu and 4 Ni (Ni–O–Ni 125°).", "The magnetic order is undecided, since the order that was lowest in rougher runs has no final run on this structure.", "The pattern of the opposed spins is in doubt, since the order that was lowest in rougher runs seems to lack a change of structure by which the ground state gained.", "In its magnetic order, a distortion strains the crystal by up to 0.2% and shifts atoms by up to 0.09 Å, which is averaged out in the structure that is given. Before that averaging, half of Ni1 has 6 O (2 at 1.91, 2 at 1.92 and 2 at 2.05 Å) and half has 6 O (2 at 1.88, 2 at 1.99 and 2 at 2.00 Å); 1/3 of Ni2 has 4 O (2 at 1.83 and 2 at 1.85 Å) and 2/3 has 4 O at 1.80 to 1.86 Å.", "Occupations of the d shells' natural orbitals, out of 1 for each spin, with U = 2.4 eV on Ni: Ni1, majority 1.00 × 2, 0.99, 0.97, 0.61 and minority 1.00 × 2, 0.99, 0.34, 0.25; Ni2, majority 1.00 × 2, 0.99 × 3 and minority 0.99 × 2, 0.40, 0.36, 0.33.", "The electrons with a U may settle in several states, and this is the lowest that a search found in this cell.", "The band gap is indirect, from N to a point near k = (0.47, 0.07, 0). The least direct gap lies at a point near k = (0.6, 0.27, 0.07). Here k is in the reciprocal axes of the conventional cell."]}, "run_times": {"relaxation_and_ground_state": ["The learned potential PET-OMat, first guess at the structure, which DFT may not use (80 atoms): 12 s on 4 vCPUs (AMD EPYC).", "r²SCAN+U single point, 184 runs: from 20 s (80 atoms, 3×3×3 k-mesh, spin-polarised) to 12 min (160 atoms, 24 k-points, spin-polarised) on 16 vCPUs, summing to 6.2 h.", "r²SCAN+U search for the lowest filling of the orbitals, 3 runs (80 atoms, spin-polarised, light settings): from 85 s to 8.2 min (both of those: 4 k-points) on 16 vCPUs (AMD EPYC), summing to 15 min.", "r²SCAN+U relaxation, 13 runs (80 atoms, spin-polarised): from 75 s (45 k-points, 2 steps) to 21 min (4×4×4 k-mesh, 16 steps) on 16 vCPUs, summing to 71 min.", "r²SCAN+U relaxation (160 atoms, 32 k-points, spin-polarised, 13 steps): 19 min on 32 vCPUs (AMD EPYC).", "r²SCAN+U single point, 6 runs (80 atoms, 32 k-points, spin-polarised, light settings): 3.8 to 22 min each on 16 vCPUs (AMD EPYC), summing to 55 min.", "r²SCAN+U single point with band energies, 3 runs (80 atoms, 45 k-points, spin-polarised): from 2.5 min (bands at 30 k-points) to 6.0 min (bands at 94 k-points) on 16 vCPUs (AMD EPYC), summing to 12 min.", "Together these used 150 vCPU-hours."]}}